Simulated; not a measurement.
{"formula": "Y8GaSe4S3", "space_group": "R-3m", "property": "plasma frequency and Fermi velocity", "method": {"name": "r²SCAN", "program": "The DFT code and BoltzTraP2 26.3.1", "known_error": "In our tests on 28 metals, its plasma frequencies missed the measured ones by 13% in the median and were mostly too high, most of all in the magnets Fe and FeSn, at 1.7 and 2.6 times the measured."}, "notes": ["BoltzTraP2 interpolated the bands from 3281 irreducible k-points. The sums over the Fermi surface are at 300 K, without spin–orbit coupling. The plasma frequency is Drude's, unscreened. All electrons are taken to have one mean free path λ, which isn't calculated. Correlations that make electrons heavier are left out."], "values": {"plasma_frequency_eV": 3.06, "rms_fermi_velocity_1e5_m_per_s": 5.38, "resistivity_times_mean_free_path_1e-16_ohm_m2": 30.4, "lowest_plasma_frequency_eV": 2.39, "highest_plasma_frequency_eV": 3.34, "resistivity_times_mean_free_path_along_best_axis_1e-16_ohm_m2": 26.0, "resistivity_times_mean_free_path_along_worst_axis_1e-16_ohm_m2": 46.2}, "structure": {"cell": {"a": 8.021, "c": 19.998}, "sites": [["Y", "6c", 0, 0, 0.2578], ["Y", "18h", 0.1661, 0.8339, 0.0774], ["Ga", "3a", 0, 0, 0], ["Se", "3b", 0, 0, 0.5], ["Se", "9d", 0.5, 0, 0.5], ["S", "9e", 0.5, 0, 0]], "relaxed_in": "r²SCAN", "starting_structure": "a calculated one from the Alexandria database"}, "ground_state": {"method": "r²SCAN", "program": "dft", "energy_above_hull_meV_per_atom": 7, "magnetic_order": "none"}, "notes_on_the_results": {"notes": ["The plasma frequency is 3.34 eV in the ab plane and 2.39 along c, with a root mean square of 3.06. On their own k-mesh, these sums have 0.29 states per eV and atom at the Fermi level.", "The resistivity times λ is 26.0 × 10⁻¹⁶ Ω m² in the ab plane and 46.2 along c, with a harmonic mean of 30.4."]}, "run_times": {"this_property": ["r²SCAN single point with band energies, 12 runs (16 atoms, 5×5×5 k-mesh): from 10 s (bands at 32 k-points) to 1.9 min (bands at 1,640 k-points) on 16 vCPUs (AMD EPYC), summing to 8.2 min.", "BoltzTraP2, band interpolation and Boltzmann transport, 5 runs (16 atoms, 6 bands): from 3 s (32 irreducible k-points) to 9 s (1,156 irreducible k-points) on 4 vCPUs (AMD EPYC), summing to 23 s.", "BoltzTraP2, band interpolation and Boltzmann transport (16 atoms, 6 bands, 3,281 irreducible k-points): 39 s on 32 vCPUs (AMD EPYC).", "Together these used 2.6 vCPU-hours."]}}